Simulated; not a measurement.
{"formula": "YRhPtZn", "space_group": "F-43m", "property": "plasma frequency and Fermi velocity", "method": {"name": "r²SCAN", "program": "The DFT code and BoltzTraP2 26.3.1", "known_error": "In our tests on 28 metals, its plasma frequencies missed the measured ones by 13% in the median and were mostly too high, most of all in the magnets Fe and FeSn, at 1.7 and 2.6 times the measured."}, "notes": ["BoltzTraP2 interpolated the bands from 1661 irreducible k-points. The sums over the Fermi surface are at 300 K, without spin–orbit coupling. The plasma frequency is Drude's, unscreened. All electrons are taken to have one mean free path λ, which isn't calculated. Correlations that make electrons heavier are left out."], "structure": {"cell": {"a": 6.483}, "sites": [["Y", "4a", 0, 0, 0], ["Rh", "4c", 0.25, 0.25, 0.25], ["Pt", "4d", 0.75, 0.75, 0.75], ["Zn", "4b", 0.5, 0.5, 0.5]], "relaxed_in": "r²SCAN", "starting_structure": "a calculated one from the Alexandria database"}, "values": {"plasma_frequency_eV": 4.72, "rms_fermi_velocity_1e5_m_per_s": 4.86, "resistivity_times_mean_free_path_1e-16_ohm_m2": 13.1}, "ground_state": {"method": "r²SCAN", "program": "dft", "energy_above_hull_meV_per_atom": 119, "magnetic_order": "none"}, "notes_on_the_results": {"notes": ["On their own k-mesh, these sums have 0.61 states per eV and atom at the Fermi level."]}, "run_times": {"this_property": ["r²SCAN single point with band energies, 8 runs (4 atoms, 9×9×9 k-mesh): from 9 s (bands at 256 k-points) to 31 s (bands at 320 k-points) on 4 vCPUs, summing to 2.2 min.", "r²SCAN single point with band energies (4 atoms, 9×9×9 k-mesh, bands at 1,661 k-points): 23 s on 16 vCPUs (Intel Xeon).", "BoltzTraP2, band interpolation and Boltzmann transport, 5 runs (4 atoms, 3 bands): from 7 s (256 irreducible k-points) to 45 s (1,661 irreducible k-points) on 4 vCPUs (AMD EPYC), summing to 82 s.", "Together these used 21 vCPU-minutes."]}}